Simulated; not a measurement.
{"formula": "TlLuGeS3", "space_group": "P2_1/m", "property": "spin–orbit splittings at the band edges", "method": {"name": "r²SCAN with spin–orbit coupling", "program": "dft", "known_error": "In our tests on 11 semiconductors with no atom heavier than tellurium, r²SCAN's split-off energies were typically 5% under the measured ones (in Carrier and Wei, arXiv:cond-mat/0403409), while its gaps are usually too narrow, and its spin splittings have had only one test against measurement (Sakano et al., arXiv:1205.3005)."}, "notes": ["The bands, and so the gap, were made self-consistent with spin–orbit coupling, with no atom moved.", "The crystal has an inversion, which with time reversal keeps every level twofold, so no band's spins are split.", "Coordinates of k are in the reciprocal axes of the conventional cell.", "The remaining notes are on the crystal's structure and ground state.", "The gap in r²SCAN+rVV10 is typically 20 to 30% too narrow, by our tests."], "structure": {"cell": {"a": 8.069, "b": 3.79, "c": 10.435, "beta": 107.49}, "sites": [["Tl", "2e", 0.2402, 0.25, 0.2758], ["Lu", "2e", 0.6392, 0.25, 0.1538], ["Ge", "2e", 0.1393, 0.25, 0.5594], ["S", "2e", 0.1161, 0.25, 0.7772], ["S", "2e", 0.6053, 0.25, 0.8945], ["S", "2e", 0.6571, 0.25, 0.4153]], "relaxed_in": "r²SCAN+rVV10", "starting_structure": "a calculated one from the Open Quantum Materials Database"}, "values": {"r²SCAN_gap_without_the_coupling_eV": 1.26, "r²SCAN_gap_with_the_coupling_eV": 1.25, "valence_top_at": "near k = (0.5, 0.11, −0.5)", "conduction_bottom_at": "near k = (0.33, 0, 0.08)", "valence_spin_splitting_meV": 0, "valence_spin_splitting_coefficient_α_eV_Å": 0, "conduction_spin_splitting_meV": 0, "conduction_spin_splitting_coefficient_α_eV_Å": 0}, "ground_state": {"method": "r²SCAN+rVV10", "program": "dft", "energy_above_hull_meV_per_atom": 33, "magnetic_order": "none"}, "notes_on_the_results": {"notes": ["Without the coupling, neither edge is a threefold level that lies clear of the other bands, so no split-off energy is given."]}, "run_times": {"this_property": ["r²SCAN single point, 2 runs (12 atoms): 15 s (36 k-points) and 26 s (120 k-points) on 4 vCPUs (Intel Xeon).", "r²SCAN single point with band energies, 2 runs (12 atoms, 36 k-points): 7 s (bands at 69 k-points) and 9 s (bands at 59 k-points) on 16 vCPUs (Intel Xeon).", "r²SCAN single point with band energies (12 atoms, 36 k-points, bands at 19 k-points): 23 s on 4 vCPUs (Intel Xeon).", "r²SCAN+SOC single point with band energies (12 atoms, 36 k-points, with a search for the band edges over many further k-points): 13 s on 16 vCPUs (AMD EPYC).", "Together these used 12 vCPU-minutes."]}}